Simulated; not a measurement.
{"formula": "VFe3Al2", "space_group": "Cmmm", "property": "magnetic moments under pressure", "method": {"name": "r²SCAN, from cells of slightly less and more volume with the shape and atoms relaxed, at 0 K", "program": "dft", "known_error": "In our tests of r²SCAN on three strongly magnetic metals, the net moment's fall with pressure was within 12% of the measured one in two of them, but three times too small in YFe₂, and in 29 crystals whose d ln m/d ln V was 1 or more, another meta-GGA found no magnetic order in half, and typically differed by a factor of two in the rest."}, "notes": ["The remaining notes are on the crystal's structure and ground state.", "r²SCAN puts the magnetic metals Cr, Fe and Co too low in energy beside many of their compounds, so one that has been made can seem unstable, most of all where that element is among its competing phases.", "r²SCAN can give a metal moments that are too large, or that the real one lacks, and can choose the wrong order."], "caution": "The crystal's structure or ground state is in some doubt; see the notes after the results.", "structure": {"cell": {"a": 4.087, "b": 12.326, "c": 5.701}, "sites": [["V", "4i", 0, 0.1623, 0], ["Fe", "4k", 0, 0, 0.2471], ["Fe", "8n", 0, 0.3301, 0.2401], ["Al", "2b", 0.5, 0, 0], ["Al", "2c", 0.5, 0, 0.5], ["Al", "4j", 0, 0.1658, 0.5]], "relaxed_in": "r²SCAN", "starting_structure": "a calculated one from the Alexandria database"}, "values": {"log_moment_slope_with_log_volume": 4.38, "hydrostatic_bulk_modulus_GPa": 112}, "ground_state": {"method": "r²SCAN", "program": "dft", "energy_above_hull_meV_per_atom": 61, "magnetic_order": "antiferromagnetic", "kind_of_order_is_decided_in_this_method": false}, "notes_on_the_results": {"notes": ["With 0.5% less and more volume (steps of 0.005 in ln V), and the shape and atoms relaxed, in the same magnetic order, the pressure changes by +0.550 and −0.573 GPa, which is a bulk modulus of 112 GPa. Each 1% of volume changes a by 0.31%, b by 0.46% and c by 0.23%.", "The integral of the spin density's size, which is 0.96 μB per atom, changes by −2.30% when squeezed and by +2.08% when stretched, so d ln m/d ln V is 4.38.", "The usual steps of 2%, with a looser tolerance on the forces, were set aside, since their pressures changed unevenly and their spin densities changed unevenly. That may be the crystal's own response, in which case these results hold only for small changes of volume, or it may be numerical, as where a run ends in a higher electronic state.", "Its elastic constants, which are themselves uncertain, give a hydrostatic bulk modulus that differs by over 5%, so the modulus and any slopes are rough.", "The three cells that give the values were all relaxed in the DFT code. The run times, inputs and messages also cover those of the larger steps.", "The remaining notes are on the crystal's structure and ground state.", "The magnetic order is undecided, since the lowest states are too close to rank with confidence.", "In its magnetic order, a distortion strains the crystal by up to 0.6%, which is averaged out in the structure that is given."]}, "run_times": {"this_property": ["r²SCAN relaxation in a fixed cell, 9 runs (24 atoms, 288 k-points, spin-polarised): from 46 s (3 steps) to 2.0 min (4 steps) on 16 vCPUs (AMD EPYC), summing to 13 min.", "r²SCAN relaxation in a fixed cell, 5 runs (24 atoms, 288 k-points, spin-polarised): from 73 s to 6.1 min (both of those: 3 steps) on 16 vCPUs (Intel Xeon), summing to 16 min.", "Together these used 7.6 vCPU-hours."]}}